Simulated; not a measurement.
{"formula": "Fe4RuIr5", "space_group": "P4/mmm", "property": "altermagnetism and spin splitting", "method": {"name": "r²SCAN", "program": "dft", "known_error": "Its classing of a given order agreed with a second analysis for all 137 antiferromagnets in our tests, so it is as sure as the calculated order and structure."}, "notes": ["The values leave out spin–orbit coupling.", "The remaining notes are on the crystal's structure and ground state.", "r²SCAN puts the magnetic metals Cr, Fe and Co too low in energy beside many of their compounds, so one that has been made can seem unstable, most of all where that element is among its competing phases.", "r²SCAN can give a metal moments that are too large, or that the real one lacks, and can choose the wrong order."], "structure": {"cell": {"a": 2.746, "c": 17.741}, "sites": [["Fe", "2g", 0, 0, 0.206], ["Fe", "2g", 0, 0, 0.4018], ["Ru", "1a", 0, 0, 0], ["Ir", "1d", 0.5, 0.5, 0.5], ["Ir", "2h", 0.5, 0.5, 0.1047], ["Ir", "2h", 0.5, 0.5, 0.3025]], "relaxed_in": "r²SCAN", "starting_structure": "a calculated one from the Alexandria database"}, "values": {"is_altermagnet": false, "largest_spin_moment_within_a_sphere_μB": 3.16}, "ground_state": {"method": "r²SCAN", "program": "dft", "energy_above_hull_meV_per_atom": 27, "magnetic_order": "antiferromagnetic"}, "notes_on_the_results": {"notes": ["In the calculated order, spins are opposed in all of the Fe1–Fe1 pairs at 2.75 Å and in all of the Fe2–Fe2 pairs at 2.75 Å. An element's sites are numbered as they come in the structure. The real crystal's pattern can be another.", "It isn't an altermagnet, since a translation takes one spin's atoms to the other's, which makes the two spins' bands the same at every k-point. None of the orders that were searched is one."]}}